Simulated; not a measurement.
{"formula": "MnPd3Ag", "space_group": "P2_1/m", "property": "relaxed structure and formation energy", "method": {"name": "r²SCAN", "program": "dft", "known_error": "On magnetic metals in our tests, it missed measured formation enthalpies by 0.08 eV per atom and volumes by 2% on average. Its competing phases and elements may have used any of our builds. Put on one zero, their energies agreed within 0.13 meV per atom in nine of ten, but about one magnetic run in fifty ended in another state."}, "notes": ["A learned potential took the relaxation's first steps, and DFT finished it. No distortion of lower symmetry was looked for, except any that an order of spins or orbitals brings, so the crystal may be unstable against one.", "The hull is built from a list of measured and predicted phases of these elements, in the same method. Most of those were relaxed by a learned potential and then loosely by DFT, which in a few left the potential's cell as it was.", "In our tests the cohesive energies of 22 transition metals missed by 0.4 eV per atom on average, and a compound carries its elements' errors in proportion.", "The states at the Fermi level are averaged over about 0.1 eV.", "A label such as Pd1 counts that element's sites, in the structure's order.", "The formation energy is relative to antiferromagnetic δ-Mn (lower in r²SCAN than its usual form), fcc Pd (ferromagnetic in r²SCAN, unlike the real metal; the moments lower that metal by about 10 meV per Pd atom) and fcc Ag.", "Our list of phases has no other structure of this formula, so none was compared.", "A non-collinear magnetic order, of which none was calculated, may be lower.", "r²SCAN can give a metal moments that are too large, or that the real one lacks, and can choose the wrong order."], "structure": {"cell": {"a": 4.853, "b": 4.542, "c": 7.39, "beta": 109.11}, "sites": [["Mn", "2e", 0.2378, 0.25, 0.3074], ["Pd", "2e", 0.0299, 0.25, 0.8991], ["Pd", "2e", 0.4338, 0.25, 0.695], ["Pd", "2e", 0.8347, 0.25, 0.4986], ["Ag", "2e", 0.634, 0.25, 0.1007]], "relaxed_in": "r²SCAN", "before_relaxation": {"source": "a calculated one from the Alexandria database", "space_group": "P2_1/m", "cell": {"a": 4.884, "b": 4.569, "c": 7.472, "beta": 109.02}, "sites": [["Mn", "2e", 0.2363, 0.25, 0.3072], ["Pd", "2e", 0.0272, 0.25, 0.8977], ["Pd", "2e", 0.4318, 0.25, 0.6941], ["Pd", "2e", 0.833, 0.25, 0.4994], ["Ag", "2e", 0.633, 0.25, 0.1017]]}}, "values": {"formation_energy_eV_per_atom": -0.263, "energy_above_hull_meV_per_atom": 43, "cohesive_energy_eV_per_atom": 3.94, "band_gap_eV": 0.0, "states_at_fermi_level_per_eV_per_atom": 0.33, "unenhanced_sommerfeld_coefficient_mJ_per_K2_per_mol_of_atoms": 0.79, "density_g_per_cm3": 10.4, "volume_Å3_per_atom": 15.39, "magnetic_order": "antiferromagnetic", "kind_of_order_is_decided_in_this_method": true, "net_moment_μB_per_formula_unit": 0.0, "dimensions_of_bonding": 3, "is_polar": false, "nearest_neighbours_Å": {"Mn–Pd": 2.71, "Pd–Pd": 2.77, "Pd–Ag": 2.78}, "neighbours": {"Mn": "10 Pd at 2.71 to 2.85 Å and 2 Ag at 2.82 and 2.83 Å [anticuboctahedron]", "Pd1": "5 Pd at 2.78 to 2.84 Å, 4 Ag (1 at 2.79, 2 at 2.80 and 1 at 2.82 Å) and 3 Mn (2 at 2.81 and 1 at 2.85 Å) [anticuboctahedron]", "Pd2": "3 Mn (1 at 2.71 and 2 at 2.78 Å), 6 Pd at 2.77 to 2.84 Å and 3 Ag (2 at 2.81 and 1 at 2.83 Å) [anticuboctahedron]", "Pd3": "4 Mn (1 at 2.76, 2 at 2.77 and 1 at 2.78 Å), 7 Pd at 2.77 to 2.80 Å and 1 Ag at 2.78 Å [anticuboctahedron]", "Ag": "8 Pd at 2.78 to 2.83 Å, 2 Ag at 2.79 Å and 2 Mn at 2.82 and 2.83 Å [anticuboctahedron]"}, "shortest_distances_of_other_pairs_Å": {"Mn–Mn": 3.87}, "lowest_mixture_of_other_formulas": [{"formula": "MnPd3", "space_group": "I4/mmm", "share_of_atoms": 0.533, "formation_energy_eV_per_atom": -0.364, "structure_is_from": "the Materials Project"}, {"formula": "PdAg3", "space_group": "P4/mmm", "share_of_atoms": 0.267, "formation_energy_eV_per_atom": -0.075, "structure_is_by_analogy": true}, {"formula": "MnPd2", "space_group": "Pnma", "share_of_atoms": 0.2, "formation_energy_eV_per_atom": -0.454, "structure_is_from": "the Materials Project"}], "energy_above_that_mixture_meV_per_atom": 43}, "run_times": {"relaxation_and_ground_state": ["The learned potential PET-OMat, first guess at the structure, which DFT may not use (10 atoms): 15 s on 4 vCPUs (AMD EPYC).", "r²SCAN single point (10 atoms, 75 k-points, spin-polarised): 24 s on 4 vCPUs (Intel Xeon).", "r²SCAN single point, 18 runs (spin-polarised): from 9 s (20 atoms, 96 k-points, light settings) to 82 s (40 atoms, 48 k-points, light settings) on 16 vCPUs, summing to 8.0 min.", "r²SCAN relaxation, 2 runs (spin-polarised): 28 s (10 atoms, 240 k-points, 4 steps) and 72 s (20 atoms, 120 k-points, 5 steps) on 16 vCPUs (Intel Xeon).", "r²SCAN single point with band energies (20 atoms, 280 k-points, bands at 234 k-points, spin-polarised): 3.1 min on 16 vCPUs (Intel Xeon).", "Together these used 3.4 vCPU-hours."]}}